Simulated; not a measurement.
{"formula": "Sr3In9Ga2", "space_group": "Immm", "property": "plasma frequency and Fermi velocity", "method": {"name": "r²SCAN", "program": "The DFT code and BoltzTraP2 26.3.1", "known_error": "In our tests on 28 metals, its plasma frequencies missed the measured ones by 13% in the median and were mostly too high, most of all in the magnets Fe and FeSn, at 1.7 and 2.6 times the measured."}, "notes": ["BoltzTraP2 interpolated the bands from 1642 irreducible k-points. The sums over the Fermi surface are at 300 K, without spin–orbit coupling. The plasma frequency is Drude's, unscreened. All electrons are taken to have one mean free path λ, which isn't calculated. Correlations that make electrons heavier are left out."], "values": {"plasma_frequency_eV": 4.02, "rms_fermi_velocity_1e5_m_per_s": 7.32, "resistivity_times_mean_free_path_1e-16_ohm_m2": 23.8, "lowest_plasma_frequency_eV": 3.47, "highest_plasma_frequency_eV": 4.34, "resistivity_times_mean_free_path_along_best_axis_1e-16_ohm_m2": 21.4, "resistivity_times_mean_free_path_along_worst_axis_1e-16_ohm_m2": 28.7}, "structure": {"cell": {"a": 4.994, "b": 10.933, "c": 13.901}, "sites": [["Sr", "2a", 0, 0, 0], ["Sr", "4i", 0, 0, 0.3111], ["In", "2d", 0.5, 0, 0.5], ["In", "8l", 0, 0.2787, 0.1444], ["In", "8l", 0, 0.3674, 0.3496], ["Ga", "4h", 0, 0.189, 0.5]], "relaxed_in": "r²SCAN", "starting_structure": "a calculated one from the Alexandria database"}, "ground_state": {"method": "r²SCAN", "program": "dft", "energy_above_hull_meV_per_atom": 39, "magnetic_order": "none"}, "notes_on_the_results": {"notes": ["The plasma frequency is 4.34 eV along c, 4.20 along a and 3.47 along b, with a root mean square of 4.02. On their own k-mesh, these sums have 0.31 states per eV and atom at the Fermi level.", "The resistivity times λ is 21.4 × 10⁻¹⁶ Ω m² along c, 22.5 along a and 28.7 along b, with a harmonic mean of 23.8."]}, "run_times": {"this_property": ["r²SCAN single point with band energies, 9 runs (14 atoms, 135 k-points): from 19 s (bands at 54 k-points) to 2.5 min (bands at 1,642 k-points) on 16 vCPUs, summing to 9.2 min.", "BoltzTraP2, band interpolation and Boltzmann transport, 5 runs (14 atoms, 5 bands): from 3 s (54 irreducible k-points) to 14 s (1,642 irreducible k-points) on 4 vCPUs (Intel Xeon), summing to 32 s.", "Together these used 2.5 vCPU-hours."]}}